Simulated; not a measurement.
{"formula": "Ce5Mn2B6", "space_group": "R-3m", "property": "magnetic ground state among collinear orders", "method": {"name": "r²SCAN", "program": "dft", "known_error": "On compounds of Ce, Yb and the actinides in our tests, it told rightly whether a magnet has a net moment or is an antiferromagnet in 29 of 41, and gave moments to 30 of 43 that have no magnetic order. Its competing phases and elements may have used any of our builds. Put on one zero, their energies agreed within 0.13 meV per atom in nine of ten, but about one magnetic run in fifty ended in another state."}, "notes": ["The moments are spins alone, and a site's is that within a sphere whose radius is about 0.4 of its atom's shortest bond.", "A label such as Ce1 counts that element's sites, in the structure's order.", "r²SCAN leaves the 4f electron of trivalent Ce at the Fermi level, which can make an insulator a metal. A partly filled 4f shell has several states in r²SCAN, and a calculation can end in one that is up to 0.1 eV per atom above the lowest.", "Plain r²SCAN's moments in the antiferromagnetic metals that we tested were about right where the measured ones are large, but 1 to 2 μB too high where those are about 2 μB or less. Plain r²SCAN also gives moments, small or large, to many metals that have no magnetic order.", "The moment on Ce is the spin alone, without the orbital moment, which opposes the spin and is usually larger."], "caution": "Some of these results are doubtful; see the notes after them.", "structure": {"cell": {"a": 5.343, "c": 25.198}, "sites": [["Ce", "3a", 0, 0, 0], ["Ce", "6c", 0, 0, 0.2505], ["Ce", "6c", 0, 0, 0.4162], ["Mn", "6c", 0, 0, 0.1156], ["B", "18g", 0.3331, 0, 0.5]], "relaxed_in": "r²SCAN", "starting_structure": "a calculated one, made by putting other elements into a structure from the Materials Project or the Crystallography Open Database and relaxing it with the learned potential PET-OMat"}, "values": {"magnetic_order": "antiferromagnetic", "kind_of_order_is_decided_in_this_method": true, "net_moment_μB_per_formula_unit": 0.0, "site_moments_μB": {"Ce1": [0.76, -0.76], "Ce2": [0.87, -0.87, 0.85, -0.85], "Ce3": [0.87, -0.87, 0.84, -0.84], "Mn": [2.4, -2.4, 2.29, -2.29]}, "list_of_orders": [{"order": "the ground state's order (spins opposed in none of the Mn–Mn pairs at 4.01 Å, all at 5.93 Å, half of the Ce1–Ce3 pairs at 3.76 Å and half of the Ce1–Mn pairs at 2.97 Å)", "energy_meV_per_magnetic_atom": -11.2}, {"order": "spins opposed in all of the Mn–Mn pairs at 4.01 Å, none at 5.93 Å, none of the Ce1–Ce3 pairs at 3.76 Å and all of the Ce1–Mn pairs at 2.97 Å", "energy_meV_per_magnetic_atom": -9.3}, {"order": "spins opposed in all of the Mn–Mn pairs at 4.01 Å, all at 5.93 Å, half of the Ce1–Ce3 pairs at 3.76 Å and half of the Ce1–Mn pairs at 2.97 Å", "energy_meV_per_magnetic_atom": -5.6}, {"order": "Ce opposed to Mn (spins opposed in none of the Mn–Mn pairs at 4.01 Å, none at 5.93 Å, none of the Ce1–Ce3 pairs at 3.76 Å and all of the Ce1–Mn pairs at 2.97 Å)", "energy_meV_per_magnetic_atom": 0}]}, "ground_state": {"method": "r²SCAN", "program": "dft", "energy_above_hull_meV_per_atom": 0}, "notes_on_the_results": {"notes": ["By their coarse meshes of k-points, the list's energies can be several meV off.", "Mn spins are parallel out to 5.34 Å, and opposed in all of the Mn–Mn pairs at 5.83 Å and in none at 6.68 Å. Ce spins are parallel out to 3.08 Å, and opposed in half of the Ce1–Ce2 pairs at 3.72 Å and in half of the Ce1–Ce3 pairs at 3.72 Å.", "This is the lowest state found from 66 collinear starts. The list's distances and energies, per Ce or Mn atom, are from rougher runs with fewer k-points, on the structure relaxed from parallel spins. With the two compared states relaxed and with the full k-points, this state lies 13.9 meV per Ce or Mn atom below the state that parallel spins led to. Some spins of a parallel start turned over by themselves, so there is no relaxed parallel state to compare with. The list leaves out further states, from +6.5 up."]}}